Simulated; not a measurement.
{"formula": "CsBi4Te6", "space_group": "C2/m", "property": "relaxed structure and ground state", "method": {"name": "rev-vdW-DF2", "program": "VASP 6.6.1", "in_general": "The crystal is relaxed with density functional theory in VASP, a plane-wave PAW code, using rev-vdW-DF2, a nonlocal van der Waals functional, with spin. DFT starts from a learned potential's guess (PET-MAD or PET-OMat) where that lies near the starting structure, and from the starting structure too where the guess goes far. A few collinear magnetic orders are tried wherever a moment survives, and the relaxation keeps the starting symmetry unless such an order lowers it. All this is at 0 K, for perfectly ordered crystals, without zero-point energy, spin–orbit coupling or a Hubbard U. VASP gives the energies, forces and stresses, and our own optimiser moves the atoms and the cell, with the stress corrected for the finite cutoff.", "caveats": ["Spin–orbit coupling, which is left out, may narrow or close this gap. In our tests on 266 insulators with bismuth, pooled over methods from PBE and r²SCAN to hybrids and G₀W₀, it took 0.45 eV off the gap in the median, and up to 1.7."]}, "structure": {"cell": {"a": 52.13, "b": 4.422, "c": 14.49, "beta": 101.43}, "sites": [["Cs", "4i", 0.0542, 0, 0.0113], ["Cs", "4i", 0.3131, 0, 0.9825], ["Bi", "4i", 0.0149, 0, 0.2924], ["Bi", "4i", 0.0404, 0, 0.6385], ["Bi", "4i", 0.1358, 0, 0.2505], ["Bi", "4i", 0.1633, 0, 0.5921], ["Bi", "4i", 0.2642, 0, 0.241], ["Bi", "4i", 0.2875, 0, 0.589], ["Bi", "4i", 0.3847, 0, 0.2213], ["Bi", "4i", 0.4106, 0, 0.5605], ["Te", "4i", 0.0802, 0, 0.2868], ["Te", "4i", 0.1051, 0, 0.602], ["Te", "4i", 0.1245, 0, 0.9227], ["Te", "4i", 0.2021, 0, 0.2559], ["Te", "4i", 0.2251, 0, 0.5761], ["Te", "4i", 0.2392, 0, 0.902], ["Te", "4i", 0.324, 0, 0.2568], ["Te", "4i", 0.3465, 0, 0.5726], ["Te", "4i", 0.3783, 0, 0.8914], ["Te", "4i", 0.442, 0, 0.216], ["Te", "4i", 0.4671, 0, 0.5348], ["Te", "4i", 0.4926, 0, 0.8553]], "relaxed_in": "rev-vdW-DF2", "starting_structure": "a measured one from the Crystallography Open Database", "before_relaxation": {"space_group": "C2/m", "cell": {"a": 51.68, "b": 4.385, "c": 14.458, "beta": 101.48}, "sites": [["Cs", "4i", 0.0544, 0, 0.0091], ["Cs", "4i", 0.313, 0, 0.984], ["Bi", "4i", 0.015, 0, 0.2875], ["Bi", "4i", 0.0395, 0, 0.636], ["Bi", "4i", 0.1362, 0, 0.2502], ["Bi", "4i", 0.1627, 0, 0.5917], ["Bi", "4i", 0.2647, 0, 0.2411], ["Bi", "4i", 0.2876, 0, 0.5888], ["Bi", "4i", 0.3856, 0, 0.2222], ["Bi", "4i", 0.4115, 0, 0.5632], ["Te", "4i", 0.0799, 0, 0.2845], ["Te", "4i", 0.1043, 0, 0.6001], ["Te", "4i", 0.1235, 0, 0.921], ["Te", "4i", 0.202, 0, 0.2563], ["Te", "4i", 0.2249, 0, 0.5766], ["Te", "4i", 0.2396, 0, 0.9015], ["Te", "4i", 0.3245, 0, 0.2572], ["Te", "4i", 0.3467, 0, 0.5726], ["Te", "4i", 0.3772, 0, 0.891], ["Te", "4i", 0.4426, 0, 0.2194], ["Te", "4i", 0.4678, 0, 0.5388], ["Te", "4i", 0.4924, 0, 0.8594]]}}, "values": {"volume_Å3_per_atom": 37.2, "density_g_per_cm3": 7.04, "formation_energy_eV_per_atom": -0.367, "band_gap_eV": 0.32, "least_direct_gap_eV": 0.37, "magnetic_order": "none"}, "measured": ["Measured at an unlisted temperature: a = 51.680 Å, b = 4.385 Å, c = 14.458 Å and β = 101.48° (Lin et al., Dalton Transactions, 2016; COD 7039715). The relaxed volume is 2.0% larger. In the measured cell, the relaxed fractional coordinates put every atom within 0.08 Å of its measured place."], "notes_on_the_results": {"notes": ["Relaxed CsBi₄Te₆: space group C2/m, 44 atoms in the primitive cell, 37.20 Å³ per atom, 7.04 g/cm³", "Neighbours: Cs1 has 10 Te at 3.95 to 4.17 Å. Cs2 has 9 Te at 3.79 to 4.12 Å. Bi1 and Bi2 have 5 Te at 3.05 to 3.51 Å and 1 Bi at 3.23 Å. Bi3 and Bi5 have 6 Te at 3.01 to 3.44 Å. Bi4, Bi6, Bi7 and Bi8 have 6 Te at 3.00 to 3.38 Å [BiTe₆ octahedron, uneven bonds, angles 83 to 95°]. Te1 and Te7 have 4 Bi at 3.05 to 3.42 Å and 1 Cs at 3.90 to 3.95 Å. Te2, Te5 and Te8 have 6 Bi at 3.07 to 3.51 Å. Te3, Te6 and Te9 have 2 Bi at 3.01 Å (94 to 95° apart) and 3 Cs at 3.79 to 4.16 Å. Te4 has 4 Bi (2 at 3.12, 1 at 3.29 and 1 at 3.44 Å) and 2 Cs at 4.05 Å. Te10 has 3 Bi (1 at 3.00 and 2 at 3.07 Å) and 2 Cs at 4.00 Å. Te11 has 5 Bi (1 at 3.04, 2 at 3.31 and 2 at 3.33 Å). Te12 has 2 Bi at 3.05 Å (93° apart) and 4 Cs (2 at 4.06 and 2 at 4.17 Å).", "DFT ends in this structure both from the starting structure and from a learned potential's guess.", "Formation energy: −0.367 eV per atom, from bcc Cs (space group Im-3m), rhombohedral Bi (space group R-3m) and trigonal Te (space group P3_121).", "Magnetism: no moments survive from a start with parallel spins.", "Band gap (rev-vdW-DF2): 0.32 eV, indirect, from Γ to a point near k = (0.15, 0, −0.17). At their nearest, the two edges' k-points lie 0.07 Å⁻¹ apart. The least direct gap is 0.37 eV, at a point near k = (0.52, 0, −0.04). Spin–orbit coupling, which is left out, may narrow or close this gap. In our tests on 266 insulators with bismuth, pooled over methods from PBE and r²SCAN to hybrids and G₀W₀, it took 0.45 eV off the gap in the median, and up to 1.7. Here k is in the reciprocal axes of the conventional cell."]}, "run_times": {"this_calculation": ["The learned potential PET-MAD, first guess at the structure, which DFT may not use (44 atoms): 12 s on 4 vCPUs (AMD EPYC).", "VASP, rev-vdW-DF2 single point, 2 runs (44 atoms, 10 k-points, spin-polarised, light settings): 18 to 24 min each on 32 vCPUs (Intel Xeon).", "The learned potential PET-OMat, finite-difference Hessian to precondition DFT's relaxation, 3 runs (44 atoms): 13 to 18 s each on 4 vCPUs, summing to 46 s.", "VASP, rev-vdW-DF2 relaxation, 3 runs (44 atoms): from 47 min (10 k-points, 4 steps) to 2.7 h (40 k-points, 6 steps) on 32 vCPUs (AMD EPYC), summing to 5.7 h.", "VASP, rev-vdW-DF2 single point with band energies (44 atoms, 40 k-points, bands at 94 k-points): 2.4 h on 32 vCPUs (AMD EPYC).", "Together these used 284 vCPU-hours."]}}